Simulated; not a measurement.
{"series": "A molecule breaks one of a surface atom's bonds (the proton's relay: H₂O; the surface: Si(111), with one H on each top Si atom; the site: 1; the bond: to *Si (a back bond); the atom's end groups: H; the atom's bonds to the solid: 3)", "what_changes": "the etchant", "about": "These values are gathered from the members' own records, and the series may have further members that aren't given here. A pair of members is compared in the methods that have both. The methods disagree on it if two put it in opposite orders, each by more than any stated margin, and it's otherwise too close to tell if one is within that margin. Signs are counted likewise. A percentage is null where the mean size is within the margin. Agreement between methods doesn't show that they're right.", "quantities": [{"quantity": "the barrier from the lowest earlier minimum on the surface to the saddle, in eV", "methods_and_checks": ["Plane-wave PAW DFT on slabs in the DFT code, with no zero-point terms. A learned potential proposed the structures, r²SCAN+rVV10 converged them, and any other method is a single point on those. Where 17 saddles from the same search were set against experiments, mostly for small molecules on silicon and metals, r²SCAN+rVV10's energy from the gas was off by 0.38 eV on average (70% of their mean size), and too low in 16. Against seven measured activation energies of eliminations from silanes, halodisilanes and germanes in the gas, r²SCAN+rVV10 with zero-point terms was off by 0.18 eV on average (8%), and missed our mark on the changes between like reactions (0.28 eV off, or about 100% of their mean size). On those molecules ωB97M-V (7%) and CCSD(T) (5%) met our marks. The highest step of one atom's removal didn't predict the measured activation energies of eight whole etches of Si and SiO₂, and missed our mark. Three of those, all by halogens or their atoms, had a stage for which no path to a stable product was found, and the other five were off by 0.8 eV on average (about 80%). RPBE has no dispersion term, so can put a state that dispersion binds, as it does a large adsorbed molecule, far too high. The methods' agreement is therefore also counted without it. A value “on a cluster” is a hybrid's on the slab, corrected to the named method on a cluster that is cut from it, and so isn't independent of that hybrid's."], "members": [{"member": "HF", "r²SCAN+rVV10": 2.01, "CCSD(T) on a cluster": 2.5, "HSE06-D3(BJ)": 2.28, "rev-vdW-DF2": 1.96, "RPBE": 2.34, "ωB97M-V": 2.35}, {"member": "H₂O", "r²SCAN+rVV10": 2.23, "CCSD(T) on a cluster": 2.67, "HSE06-D3(BJ)": 2.39, "rev-vdW-DF2": 2.18, "RPBE": 2.65, "ωB97M-V": 2.53}], "agreement": {"margin": 0.03, "all methods but CCSD(T) on a cluster and RPBE": {"on_each_member's_sign": {"agree": 2, "disagree": 0}, "on_each_pair's_order": {"agree": 1, "disagree": 0}}, "all methods": {"on_each_member's_sign": {"agree": 2, "disagree": 0}, "on_each_pair's_order": {"agree": 1, "disagree": 0}}, "HSE06-D3(BJ) against r²SCAN+rVV10": {"on_each_member's_sign": {"agree": 2, "disagree": 0}, "on_each_pair's_order": {"agree": 1, "disagree": 0}, "mean_difference": 0.215, "mean_absolute_difference_as_percent_of_the_mean_size": 10.1, "mean_absolute_difference_in_changes_between_members_as_percent_of_their_mean_size": 50.0}, "rev-vdW-DF2 against r²SCAN+rVV10": {"on_each_member's_sign": {"agree": 2, "disagree": 0}, "on_each_pair's_order": {"agree": 1, "disagree": 0}, "mean_difference": -0.05, "mean_absolute_difference_as_percent_of_the_mean_size": 2.4, "mean_absolute_difference_in_changes_between_members_as_percent_of_their_mean_size": 0.0}, "ωB97M-V against r²SCAN+rVV10": {"on_each_member's_sign": {"agree": 2, "disagree": 0}, "on_each_pair's_order": {"agree": 1, "disagree": 0}, "mean_difference": 0.32, "mean_absolute_difference_as_percent_of_the_mean_size": 15.1, "mean_absolute_difference_in_changes_between_members_as_percent_of_their_mean_size": 18.2}, "CCSD(T) on a cluster against r²SCAN+rVV10": {"on_each_member's_sign": {"agree": 2, "disagree": 0}, "on_each_pair's_order": {"agree": 1, "disagree": 0}, "mean_difference": 0.465, "mean_absolute_difference_as_percent_of_the_mean_size": 21.9, "mean_absolute_difference_in_changes_between_members_as_percent_of_their_mean_size": 22.7}, "RPBE against r²SCAN+rVV10": {"on_each_member's_sign": {"agree": 2, "disagree": 0}, "on_each_pair's_order": {"agree": 1, "disagree": 0}, "mean_difference": 0.375, "mean_absolute_difference_as_percent_of_the_mean_size": 17.7, "mean_absolute_difference_in_changes_between_members_as_percent_of_their_mean_size": 40.9}}}, {"quantity": "the largest rise on the whole way from the reactants to the products, any desorption included, in eV", "methods_and_checks": ["Plane-wave PAW DFT on slabs in the DFT code, with no zero-point terms. A learned potential proposed the structures, r²SCAN+rVV10 converged them, and any other method is a single point on those. Where 17 saddles from the same search were set against experiments, mostly for small molecules on silicon and metals, r²SCAN+rVV10's energy from the gas was off by 0.38 eV on average (70% of their mean size), and too low in 16. Against seven measured activation energies of eliminations from silanes, halodisilanes and germanes in the gas, r²SCAN+rVV10 with zero-point terms was off by 0.18 eV on average (8%), and missed our mark on the changes between like reactions (0.28 eV off, or about 100% of their mean size). On those molecules ωB97M-V (7%) and CCSD(T) (5%) met our marks. The highest step of one atom's removal didn't predict the measured activation energies of eight whole etches of Si and SiO₂, and missed our mark. Three of those, all by halogens or their atoms, had a stage for which no path to a stable product was found, and the other five were off by 0.8 eV on average (about 80%). RPBE has no dispersion term, so can put a state that dispersion binds, as it does a large adsorbed molecule, far too high. The methods' agreement is therefore also counted without it. A value “on a cluster” is a hybrid's on the slab, corrected to the named method on a cluster that is cut from it, and so isn't independent of that hybrid's."], "members": [{"member": "HF", "r²SCAN+rVV10": 2.01, "CCSD(T) on a cluster": 2.5, "HSE06-D3(BJ)": 2.28, "rev-vdW-DF2": 1.96, "RPBE": 2.34, "ωB97M-V": 2.35}, {"member": "H₂O", "r²SCAN+rVV10": 2.23, "CCSD(T) on a cluster": 2.67, "HSE06-D3(BJ)": 2.39, "rev-vdW-DF2": 2.18, "RPBE": 2.65, "ωB97M-V": 2.53}], "agreement": {"margin": 0.03, "all methods but CCSD(T) on a cluster and RPBE": {"on_each_member's_sign": {"agree": 2, "disagree": 0}, "on_each_pair's_order": {"agree": 1, "disagree": 0}}, "all methods": {"on_each_member's_sign": {"agree": 2, "disagree": 0}, "on_each_pair's_order": {"agree": 1, "disagree": 0}}, "HSE06-D3(BJ) against r²SCAN+rVV10": {"on_each_member's_sign": {"agree": 2, "disagree": 0}, "on_each_pair's_order": {"agree": 1, "disagree": 0}, "mean_difference": 0.215, "mean_absolute_difference_as_percent_of_the_mean_size": 10.1, "mean_absolute_difference_in_changes_between_members_as_percent_of_their_mean_size": 50.0}, "rev-vdW-DF2 against r²SCAN+rVV10": {"on_each_member's_sign": {"agree": 2, "disagree": 0}, "on_each_pair's_order": {"agree": 1, "disagree": 0}, "mean_difference": -0.05, "mean_absolute_difference_as_percent_of_the_mean_size": 2.4, "mean_absolute_difference_in_changes_between_members_as_percent_of_their_mean_size": 0.0}, "ωB97M-V against r²SCAN+rVV10": {"on_each_member's_sign": {"agree": 2, "disagree": 0}, "on_each_pair's_order": {"agree": 1, "disagree": 0}, "mean_difference": 0.32, "mean_absolute_difference_as_percent_of_the_mean_size": 15.1, "mean_absolute_difference_in_changes_between_members_as_percent_of_their_mean_size": 18.2}, "CCSD(T) on a cluster against r²SCAN+rVV10": {"on_each_member's_sign": {"agree": 2, "disagree": 0}, "on_each_pair's_order": {"agree": 1, "disagree": 0}, "mean_difference": 0.465, "mean_absolute_difference_as_percent_of_the_mean_size": 21.9, "mean_absolute_difference_in_changes_between_members_as_percent_of_their_mean_size": 22.7}, "RPBE against r²SCAN+rVV10": {"on_each_member's_sign": {"agree": 2, "disagree": 0}, "on_each_pair's_order": {"agree": 1, "disagree": 0}, "mean_difference": 0.375, "mean_absolute_difference_as_percent_of_the_mean_size": 17.7, "mean_absolute_difference_in_changes_between_members_as_percent_of_their_mean_size": 40.9}}}, {"quantity": "the saddle's energy from the gas, in eV", "methods_and_checks": ["Plane-wave PAW DFT on slabs in the DFT code, with no zero-point terms. A learned potential proposed the structures, r²SCAN+rVV10 converged them, and any other method is a single point on those. Where 17 saddles from the same search were set against experiments, mostly for small molecules on silicon and metals, r²SCAN+rVV10's energy from the gas was off by 0.38 eV on average (70% of their mean size), and too low in 16. Against seven measured activation energies of eliminations from silanes, halodisilanes and germanes in the gas, r²SCAN+rVV10 with zero-point terms was off by 0.18 eV on average (8%), and missed our mark on the changes between like reactions (0.28 eV off, or about 100% of their mean size). On those molecules ωB97M-V (7%) and CCSD(T) (5%) met our marks. The highest step of one atom's removal didn't predict the measured activation energies of eight whole etches of Si and SiO₂, and missed our mark. Three of those, all by halogens or their atoms, had a stage for which no path to a stable product was found, and the other five were off by 0.8 eV on average (about 80%). RPBE has no dispersion term, so can put a state that dispersion binds, as it does a large adsorbed molecule, far too high. The methods' agreement is therefore also counted without it. A value “on a cluster” is a hybrid's on the slab, corrected to the named method on a cluster that is cut from it, and so isn't independent of that hybrid's."], "members": [{"member": "HF", "r²SCAN+rVV10": 1.33, "CCSD(T) on a cluster": 1.93, "HSE06-D3(BJ)": 1.65, "rev-vdW-DF2": 1.34, "RPBE": 2.15, "ωB97M-V": 1.72}, {"member": "H₂O", "r²SCAN+rVV10": 1.74, "CCSD(T) on a cluster": 2.22, "HSE06-D3(BJ)": 1.93, "rev-vdW-DF2": 1.73, "RPBE": 2.67, "ωB97M-V": 2.05}], "agreement": {"margin": 0.03, "all methods but CCSD(T) on a cluster and RPBE": {"on_each_member's_sign": {"agree": 2, "disagree": 0}, "on_each_pair's_order": {"agree": 1, "disagree": 0}}, "all methods": {"on_each_member's_sign": {"agree": 2, "disagree": 0}, "on_each_pair's_order": {"agree": 1, "disagree": 0}}, "HSE06-D3(BJ) against r²SCAN+rVV10": {"on_each_member's_sign": {"agree": 2, "disagree": 0}, "on_each_pair's_order": {"agree": 1, "disagree": 0}, "mean_difference": 0.255, "mean_absolute_difference_as_percent_of_the_mean_size": 16.6, "mean_absolute_difference_in_changes_between_members_as_percent_of_their_mean_size": 31.7}, "rev-vdW-DF2 against r²SCAN+rVV10": {"on_each_member's_sign": {"agree": 2, "disagree": 0}, "on_each_pair's_order": {"agree": 1, "disagree": 0}, "mean_difference": 0.0, "mean_absolute_difference_as_percent_of_the_mean_size": 0.7, "mean_absolute_difference_in_changes_between_members_as_percent_of_their_mean_size": 4.9}, "ωB97M-V against r²SCAN+rVV10": {"on_each_member's_sign": {"agree": 2, "disagree": 0}, "on_each_pair's_order": {"agree": 1, "disagree": 0}, "mean_difference": 0.35, "mean_absolute_difference_as_percent_of_the_mean_size": 22.8, "mean_absolute_difference_in_changes_between_members_as_percent_of_their_mean_size": 19.5}, "CCSD(T) on a cluster against r²SCAN+rVV10": {"on_each_member's_sign": {"agree": 2, "disagree": 0}, "on_each_pair's_order": {"agree": 1, "disagree": 0}, "mean_difference": 0.54, "mean_absolute_difference_as_percent_of_the_mean_size": 35.2, "mean_absolute_difference_in_changes_between_members_as_percent_of_their_mean_size": 29.3}, "RPBE against r²SCAN+rVV10": {"on_each_member's_sign": {"agree": 2, "disagree": 0}, "on_each_pair's_order": {"agree": 1, "disagree": 0}, "mean_difference": 0.875, "mean_absolute_difference_as_percent_of_the_mean_size": 57.0, "mean_absolute_difference_in_changes_between_members_as_percent_of_their_mean_size": 26.8}}}, {"quantity": "the adsorption energy, in eV", "methods_and_checks": ["Plane-wave PAW DFT on slabs in the DFT code, with no zero-point terms. A learned potential proposed the structures, r²SCAN+rVV10 converged them, and any other method is a single point on those. Where 17 saddles from the same search were set against experiments, mostly for small molecules on silicon and metals, r²SCAN+rVV10's energy from the gas was off by 0.38 eV on average (70% of their mean size), and too low in 16. Against seven measured activation energies of eliminations from silanes, halodisilanes and germanes in the gas, r²SCAN+rVV10 with zero-point terms was off by 0.18 eV on average (8%), and missed our mark on the changes between like reactions (0.28 eV off, or about 100% of their mean size). On those molecules ωB97M-V (7%) and CCSD(T) (5%) met our marks. The highest step of one atom's removal didn't predict the measured activation energies of eight whole etches of Si and SiO₂, and missed our mark. Three of those, all by halogens or their atoms, had a stage for which no path to a stable product was found, and the other five were off by 0.8 eV on average (about 80%). RPBE has no dispersion term, so can put a state that dispersion binds, as it does a large adsorbed molecule, far too high. The methods' agreement is therefore also counted without it. A value “on a cluster” is a hybrid's on the slab, corrected to the named method on a cluster that is cut from it, and so isn't independent of that hybrid's."], "members": [{"member": "HF", "r²SCAN+rVV10": -0.68, "CCSD(T) on a cluster": -0.57, "HSE06-D3(BJ)": -0.63, "rev-vdW-DF2": -0.62, "RPBE": -0.19, "ωB97M-V": -0.63}, {"member": "H₂O", "r²SCAN+rVV10": -0.49, "CCSD(T) on a cluster": -0.44, "HSE06-D3(BJ)": -0.46, "rev-vdW-DF2": -0.44, "RPBE": 0.02, "ωB97M-V": -0.48}], "agreement": {"margin": 0.03, "all methods but CCSD(T) on a cluster and RPBE": {"on_each_member's_sign": {"agree": 2, "disagree": 0}, "on_each_pair's_order": {"agree": 1, "disagree": 0}}, "all methods": {"on_each_member's_sign": {"agree": 1, "disagree": 0, "too_close_to_tell": 1}, "on_each_pair's_order": {"agree": 1, "disagree": 0}}, "HSE06-D3(BJ) against r²SCAN+rVV10": {"on_each_member's_sign": {"agree": 2, "disagree": 0}, "on_each_pair's_order": {"agree": 1, "disagree": 0}, "mean_difference": 0.04, "mean_absolute_difference_as_percent_of_the_mean_size": 6.8, "mean_absolute_difference_in_changes_between_members_as_percent_of_their_mean_size": 10.5}, "rev-vdW-DF2 against r²SCAN+rVV10": {"on_each_member's_sign": {"agree": 2, "disagree": 0}, "on_each_pair's_order": {"agree": 1, "disagree": 0}, "mean_difference": 0.055, "mean_absolute_difference_as_percent_of_the_mean_size": 9.4, "mean_absolute_difference_in_changes_between_members_as_percent_of_their_mean_size": 5.3}, "ωB97M-V against r²SCAN+rVV10": {"on_each_member's_sign": {"agree": 2, "disagree": 0}, "on_each_pair's_order": {"agree": 1, "disagree": 0}, "mean_difference": 0.03, "mean_absolute_difference_as_percent_of_the_mean_size": 5.1, "mean_absolute_difference_in_changes_between_members_as_percent_of_their_mean_size": 21.1}, "CCSD(T) on a cluster against r²SCAN+rVV10": {"on_each_member's_sign": {"agree": 2, "disagree": 0}, "on_each_pair's_order": {"agree": 1, "disagree": 0}, "mean_difference": 0.08, "mean_absolute_difference_as_percent_of_the_mean_size": 13.7, "mean_absolute_difference_in_changes_between_members_as_percent_of_their_mean_size": 31.6}, "RPBE against r²SCAN+rVV10": {"on_each_member's_sign": {"agree": 1, "disagree": 0, "too_close_to_tell": 1}, "on_each_pair's_order": {"agree": 1, "disagree": 0}, "mean_difference": 0.5, "mean_absolute_difference_as_percent_of_the_mean_size": 85.5, "mean_absolute_difference_in_changes_between_members_as_percent_of_their_mean_size": 10.5}}}, {"quantity": "the reaction energy, in eV", "methods_and_checks": ["Plane-wave PAW DFT on slabs in the DFT code, with no zero-point terms. A learned potential proposed the structures, r²SCAN+rVV10 converged them, and any other method is a single point on those. Where 17 saddles from the same search were set against experiments, mostly for small molecules on silicon and metals, r²SCAN+rVV10's energy from the gas was off by 0.38 eV on average (70% of their mean size), and too low in 16. Against seven measured activation energies of eliminations from silanes, halodisilanes and germanes in the gas, r²SCAN+rVV10 with zero-point terms was off by 0.18 eV on average (8%), and missed our mark on the changes between like reactions (0.28 eV off, or about 100% of their mean size). On those molecules ωB97M-V (7%) and CCSD(T) (5%) met our marks. The highest step of one atom's removal didn't predict the measured activation energies of eight whole etches of Si and SiO₂, and missed our mark. Three of those, all by halogens or their atoms, had a stage for which no path to a stable product was found, and the other five were off by 0.8 eV on average (about 80%). RPBE has no dispersion term, so can put a state that dispersion binds, as it does a large adsorbed molecule, far too high. The methods' agreement is therefore also counted without it. A value “on a cluster” is a hybrid's on the slab, corrected to the named method on a cluster that is cut from it, and so isn't independent of that hybrid's."], "members": [{"member": "HF", "note": "It's to the lowest product found. The path's own is -0.32 eV in r²SCAN+rVV10. ", "r²SCAN+rVV10": -0.43, "CCSD(T) on a cluster": -0.31, "HSE06-D3(BJ)": -0.24, "rev-vdW-DF2": -0.35, "RPBE": 0.07, "ωB97M-V": -0.45}, {"member": "H₂O", "r²SCAN+rVV10": 0.1, "CCSD(T) on a cluster": 0.18, "HSE06-D3(BJ)": 0.24, "rev-vdW-DF2": 0.16, "RPBE": 0.66, "ωB97M-V": 0.06}], "agreement": {"margin": 0.03, "all methods but CCSD(T) on a cluster and RPBE": {"on_each_member's_sign": {"agree": 2, "disagree": 0}, "on_each_pair's_order": {"agree": 1, "disagree": 0}}, "all methods": {"on_each_member's_sign": {"agree": 1, "disagree": 1}, "on_each_pair's_order": {"agree": 1, "disagree": 0}}, "HSE06-D3(BJ) against r²SCAN+rVV10": {"on_each_member's_sign": {"agree": 2, "disagree": 0}, "on_each_pair's_order": {"agree": 1, "disagree": 0}, "mean_difference": 0.165, "mean_absolute_difference_as_percent_of_the_mean_size": 62.3, "mean_absolute_difference_in_changes_between_members_as_percent_of_their_mean_size": 9.4}, "rev-vdW-DF2 against r²SCAN+rVV10": {"on_each_member's_sign": {"agree": 2, "disagree": 0}, "on_each_pair's_order": {"agree": 1, "disagree": 0}, "mean_difference": 0.07, "mean_absolute_difference_as_percent_of_the_mean_size": 26.4, "mean_absolute_difference_in_changes_between_members_as_percent_of_their_mean_size": 3.8}, "ωB97M-V against r²SCAN+rVV10": {"on_each_member's_sign": {"agree": 2, "disagree": 0}, "on_each_pair's_order": {"agree": 1, "disagree": 0}, "mean_difference": -0.03, "mean_absolute_difference_as_percent_of_the_mean_size": 11.3, "mean_absolute_difference_in_changes_between_members_as_percent_of_their_mean_size": 3.8}, "CCSD(T) on a cluster against r²SCAN+rVV10": {"on_each_member's_sign": {"agree": 2, "disagree": 0}, "on_each_pair's_order": {"agree": 1, "disagree": 0}, "mean_difference": 0.1, "mean_absolute_difference_as_percent_of_the_mean_size": 37.7, "mean_absolute_difference_in_changes_between_members_as_percent_of_their_mean_size": 7.5}, "RPBE against r²SCAN+rVV10": {"on_each_member's_sign": {"agree": 1, "disagree": 1}, "on_each_pair's_order": {"agree": 1, "disagree": 0}, "mean_difference": 0.53, "mean_absolute_difference_as_percent_of_the_mean_size": 200.0, "mean_absolute_difference_in_changes_between_members_as_percent_of_their_mean_size": 11.3}}}]}